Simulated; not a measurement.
{"property": "capture of carriers at a defect's level", "host": "monoclinic HfO₂", "formula": "HfO2", "space_group": "P2_1/c", "defect": "C on a site of O", "symbol": "C_O", "level": "(+4/+3)", "lies_on": "site 2 of O's 2 kinds (3 Hf at a mean 2.08 Å in the crystal)", "method": "Every value is calculated by DFT, and not measured, in our plane-wave PAW DFT code. Each is under its method's name: the screened hybrid HSE06; DD-r²SCAN, which is r²SCAN with a share of 1/ε∞ = 0.22 of unscreened exact exchange; the middle-range hybrid HISS; or plain r²SCAN, whose gap is too narrow. The cell has 144 sites, on r²SCAN's lattice, with one mean-value k-point and smooth cutoffs centred on 510 eV (HSE06 and HISS) and 540 eV (DD-r²SCAN and r²SCAN). Each charge's start came from a search of many sites, shapes and spins in r²SCAN and HSE06, on an earlier build. HSE06 relaxed those starts. To find two states that a downhill path joins, one charge's structure is then given the other charge and relaxed. Each method relaxed both states at those spins, and followed each along the line through the minima, with closed shells kept unpolarised. Lower electronic states were searched for at both minima's structures, and not at the other points. The points take a looser SCF tolerance than the default, which moved a test's energy by under 0.2 meV. Where the carrier leaves its orbital on the defect, the difference of the two curves is extended as a straight line. Levels have Kumagai and Oba's correction (Phys. Rev. B 89, 195205), and count from that method's own band edges. The ions beyond the cell are added, as a second vibration that a point charge displaces, to the relaxation energies, Huang–Rhys factors, light, barriers and cross-sections. Cross-sections follow Alkauskas, Yan and Van de Walle (Phys. Rev. B 90, 075202), on each method's anharmonic curves. All take HSE06's electron–phonon coupling with the bands within 26 meV of the edge, uncorrected for the cell's charge, and a point charge's Sommerfeld factor at HSE06's harmonic mean mass. That analysis is by our own code. There is no spin–orbit coupling, dispersion term, vibrational entropy or narrowing of the gap by vibrations.", "lab_check": {"result": "This kind missed most of the marks that were set before it was compared with measurements. Only its levels passed. The figures are HSE06's, mostly for Si, Ge and GaN, and no gate oxide or silicon nitride was checked.", "levels": "Passed in HSE06 and DD-r²SCAN, and missed in the other two. 55 of 57 were found, and missed by 0.13 eV on average (10% of the gap), and by up to 0.67. DD-r²SCAN's missed by 0.13, HISS's by 0.18 and r²SCAN's by 0.28. Differences within a host missed by 0.14 eV, which is 90% of their mean size, though those over 0.2 eV had the right sign in 93% of pairs. The only three in oxides (Ga₂O₃ and ZnO) were all about 0.4 eV too shallow (34 to 71% of their depth). HSE06's gaps of GaN and AlN are 8% too narrow, and the other hybrids' 5 to 16% too wide. Oxides' gaps may be further off.", "relaxation_energies": "Missed. 20 were too large by 0.17 eV on average (53% of the measured mean), as an offset and not a factor, and the other hybrids' were larger still. In GaN about 0.07 eV of that comes from how the measured ones are defined. Changes within a host were good to 28%, and those over 0.1 eV had the right sign in 96% of pairs. Ten phonon energies were 37% too low, largely as they leave out the ions beyond the cell.", "light": "Missed. All 16 energies were too low, by 0.45 eV on average (17%; DD-r²SCAN's missed by 12% and HISS's by 11%) and by up to 1.3 in ZnO, though changes over 0.2 eV within a host all had the right sign. Ten widths in GaN were within 11% on average, but their order was unreliable.", "cross_sections": "Missed badly. 30 of 44 got a value. The 16 that release under three times their relaxation energy were off by a median factor of 10, and by up to 10⁵. The other 14 were off by a median factor of about 6,000, and by up to 10¹⁰ or more, nearly all too low, as were all 7 at attractive centres.", "barriers": "Missed. The cross-sections' own had a value for only 11, which missed by 0.02 eV on average, or as much as their size. Of the 16 classical barriers on the curves, 8 were under 0.1 eV, and the rest were 0.12 to 2.3 eV. So a high barrier or a small cross-section here doesn't show that the real capture is slow."}, "known_error": "A random sample, of 69 levels of 25 defects, was repeated in HSE06 in a cell about twice as large, at one k-point. In gaps over 2 eV the levels moved by 0.3% of the gap on average, the relaxation energies by 1.5% of their mean and the barriers by 5% of theirs. In narrower gaps those were 1.3%, 7% and 27%, the last mostly in a few cases. Cross-sections typically moved under twofold, but at worst by over 10⁵ (in Ge). By the later, fuller set of those repeats, about one in nine distances between the minima, and one in seven Huang–Rhys factors, moved by 10% or more. Searching 26 crossings in all coordinates changed their barriers by about 20% of their mean, and lowered 5 by over 0.1 eV. In a small cell, VASP's HSE06 repeated 172 sums of the two relaxation energies to 0.3% of their mean in the wider gaps, and to 0.5% in the narrower. In one more it ended in another electronic state, and was 55% higher. A barrier that rests on an extended curve is rough. Searching 61 defects again, with three times the random moves, found a lower state at 7 of their 183 stable charges (4%).", "definitions": "Q is the mass-weighted distance along the straight line from the higher charge's minimum (x = 0) to the lower's (x = 1). A charge's relaxation energy is its energy at the other's structure above its own minimum. Its phonon energy is from the cell's curvature along Q about that minimum, and its Huang–Rhys factor counts the phonons in its relaxation. A barrier on the curves is the least classical energy at which the two states meet, with the carrier at its band's edge. Tunnelling or a crossing off the line can make a real activation energy far lower, and a repulsive centre's field adds to it. Marcus's is (released − λ)²/4λ, for the mean relaxation energy λ, where the two are within twofold. A capture is inverted if it releases more than the final charge's relaxation energy. Light's energies are vertical ones, between the level and that band's edge. They're given where they lie in the gap and both charges keep the carrier on the defect, and don't show that it glows. A width is at half height, for a Gaussian. It takes one vibration along the line for all those in the cell, and so is narrower than they would give wherever soft and stiff ones both take part. A cross-section is for direct capture by many phonons alone, into one final structure, and is the coefficient over √(3kT/m), with the density-of-states mass. It leaves out capture through excited or hydrogen-like states, other vibrations, Auger capture and light, so a real one can be far larger. The carrier is taken to be in its band, though many oxides trap holes by themselves. A host's atom between the sites, with an empty site beside it, has sometimes just swung aside by about 1 Å, with its bonds whole. A small v is a vacancy.", "notes_with_values_in_HSE06_unless_they_name_another_method": ["In this host HSE06 traps a hole with no defect, about 0.11 eV from its band's edge. So a defect binds one only by as much as its level is deeper than that.", "Some of these results are doubtful; see the notes after them."], "band_gap_eV": {"HSE06": 5.72, "DD-r²SCAN": 6.58, "HISS": 6.58, "r²SCAN": 4.59}, "level_above_valence_band_eV": {"HSE06": 2.94, "DD-r²SCAN": 3.29, "HISS": 3.47, "r²SCAN": 2.08}, "distance_between_the_minima_u½Å": {"HSE06": 2.63, "DD-r²SCAN": 2.61, "HISS": 2.62, "r²SCAN": 2.55}, "longest_move_of_an_atom_Å": {"HSE06": 0.18, "DD-r²SCAN": 0.18, "HISS": 0.19, "r²SCAN": 0.17}, "part_of_each_relaxation_energy_from_ions_beyond_the_cell_eV": 0.28, "states": [{"charge": 4, "net_spin_μB": 0, "structure_in_HSE06": "One C lies between the sites, with 2 O at 1.29 to 1.31 Å and 2 Hf at 2.39 to 2.62 Å. A 3-fold site of O is empty, 2.13 Å from the C.", "relaxation_energy_eV": {"HSE06": 1.48, "DD-r²SCAN": 1.56, "HISS": 1.62, "r²SCAN": 1.38}, "phonon_energy_meV": {"HSE06": 38, "DD-r²SCAN": 39, "HISS": 40, "r²SCAN": 37}, "Huang_Rhys_factor": {"HSE06": 35.0, "DD-r²SCAN": 36.0, "HISS": 37.0, "r²SCAN": 33.0}}, {"charge": 3, "net_spin_μB": 1, "structure_in_HSE06": "One C lies between the sites, with 2 O at 1.39 to 1.41 Å and 2 Hf at 2.36 to 2.46 Å. A 3-fold site of O is empty, 2.06 Å from the C.", "relaxation_energy_eV": {"HSE06": 1.18, "DD-r²SCAN": 1.27, "HISS": 1.34, "r²SCAN": 1.11}, "phonon_energy_meV": {"HSE06": 36, "DD-r²SCAN": 38, "HISS": 39, "r²SCAN": 36}, "Huang_Rhys_factor": {"HSE06": 28.0, "DD-r²SCAN": 30.0, "HISS": 31.0, "r²SCAN": 27.0}}], "electron_capture": {"reaction": "C_O(+4) + e⁻ → C_O(+3)", "centre": "attractive", "energy_released_eV": {"HSE06": 2.78, "DD-r²SCAN": 3.29, "HISS": 3.1, "r²SCAN": 2.5}, "barrier_rests_on_an_extended_curve_in": "DD-r²SCAN and HISS", "barrier_on_the_curves_eV": {"DD-r²SCAN": "1.2 to 1.8, by where the extension begins", "HISS": "0.8 to 1.3, by where the extension begins"}, "Marcus's_barrier_eV": {"HSE06": 0.39, "DD-r²SCAN": 0.62, "HISS": 0.45, "r²SCAN": 0.32}, "emitted_light_eV": {"HSE06": 1.6, "DD-r²SCAN": 2.02, "HISS": 1.76, "r²SCAN": 1.39}, "its_width_at_0_K_eV": {"HSE06": 0.48, "DD-r²SCAN": 0.5, "HISS": 0.52, "r²SCAN": 0.48}, "absorbed_light_that_frees_the_carrier_eV": {"HSE06": 4.26, "DD-r²SCAN": 4.85, "HISS": 4.72, "r²SCAN": 3.88}, "doubts_on_the_cross_section": "With the coupling at C_O(+4) instead, HSE06 gives 1.5e-22 cm². An attractive centre often captures much faster through its hydrogen-like states.", "direct_multiphonon_cross_section_at_300_K_cm²": {"HSE06": 2e-21, "r²SCAN": 7.8e-20}, "in_HSE06": {"coupling_eV_per_u½Å": 0.011, "coupling_taken_at": "C_O(+3)", "Sommerfeld_factor_at_300_K": 42.0, "coefficient_at_300_K_cm³_per_s": 1.8e-14, "cross_section_cm²": {"150 K": 8.8e-22, "450 K": 8.6e-21}, "its_activation_energy_near_300_K_eV": 0.07}}, "hole_capture": {"reaction": "C_O(+3) + h⁺ → C_O(+4)", "centre": "repulsive", "energy_released_eV": {"HSE06": 2.94, "DD-r²SCAN": 3.29, "HISS": 3.47, "r²SCAN": 2.08}, "barrier_on_the_curves_eV": {"r²SCAN": 0.09}, "Marcus's_barrier_eV": {"HSE06": 0.49, "DD-r²SCAN": 0.62, "HISS": 0.67, "r²SCAN": 0.14}, "emitted_light_eV": {"HSE06": 1.46, "DD-r²SCAN": 1.73, "HISS": 1.86, "r²SCAN": 0.71}, "its_width_at_0_K_eV": {"HSE06": 0.63, "DD-r²SCAN": 0.65, "HISS": 0.67}, "absorbed_light_that_frees_the_carrier_eV": {"HSE06": 4.12, "DD-r²SCAN": 4.56, "HISS": 4.81, "r²SCAN": 3.19}, "no_cross_section": "No usable electron–phonon coupling was obtained."}, "agreement_between_methods": {"the_level_lies": {"in the gap's upper half": "HSE06 and HISS", "in the gap's lower half": "DD-r²SCAN and r²SCAN"}, "the_lower_barrier_on_the_curves_is": {"the hole's": "HSE06 and r²SCAN"}, "the_electron's_capture_is": {"inverted": "HSE06, DD-r²SCAN, HISS and r²SCAN"}, "the_hole's_capture_is": {"inverted": "HSE06, DD-r²SCAN, HISS and r²SCAN"}, "range_of_λ_among_the_hybrids_as_percent_of_its_mean": 11}, "atoms_in_HSE06": {"orbital_that_takes_the_carrier": "By Löwdin's projections at x = 0.5 and one k-point, which can make like atoms differ, it has 49% on C1 (mostly p), 10% on O1 (mostly p), 8% on O2 (mostly p) and 7% on Hf1 (mostly d), and 1% on the half of the atoms that is furthest from the defect.", "bonds_and_near_distances_that_change_most_Å_from_+4_to_+3": ["Hf6–O1 2.605 → 2.384", "Hf4–C1 2.623 → 2.455", "Hf5–O2 2.389 → 2.265", "Hf4–O1 2.323 → 2.216", "O1–C1 1.290 → 1.395", "C1–O2 1.314 → 1.414"], "columns": "atom | place at x = 0, in Å from the defect's middle | move to x = 1, in Å | moments at x = 0 and 1, in μB | Bader charges likewise", "nearest_atoms": ["O1 | 0.27 0.09 -1.57 | 0.00 0.01 -0.18 | 0.00 0.11 | -1.34 -1.32", "O2 | 0.67 2.04 -0.82 | -0.04 0.07 -0.03 | 0.00 0.10 | -1.34 -1.30", "Hf1 | -1.32 0.78 1.35 | 0.04 -0.01 -0.05 | 0.00 0.05 | 2.72 2.71", "Hf2 | 1.85 -2.04 0.90 | -0.01 0.02 -0.01 | 0.00 0.02 | 2.73 2.73", "O3 | -2.19 -0.48 -0.26 | -0.03 0.01 -0.02 | 0.00 0.01 | -1.41 -1.41", "Hf3 | -0.96 -1.76 -1.39 | 0.02 0.06 -0.02 | 0.00 0.01 | 2.74 2.74", "O4 | 0.85 -2.46 -0.92 | 0.00 0.00 -0.01 | 0.00 0.00 | -1.37 -1.38", "O5 | -0.37 -0.24 2.88 | 0.00 0.01 0.00 | 0.00 0.01 | -1.37 -1.38", "O6 | -2.00 2.16 -0.12 | -0.03 0.01 0.01 | 0.00 0.02 | -1.39 -1.39", "O7 | 0.39 1.89 1.73 | -0.02 0.03 0.01 | 0.00 0.01 | -1.34 -1.34", "Hf4 | 2.37 1.04 -1.85 | -0.09 -0.03 0.06 | 0.00 0.07 | 2.74 2.74", "O8 | 0.43 -3.31 1.59 | 0.00 0.00 0.00 | 0.00 0.00 | -1.36 -1.37", "Hf5 | -0.96 3.72 -1.33 | 0.03 -0.03 0.01 | 0.00 0.02 | 2.76 2.77", "Hf6 | -0.43 0.70 -4.01 | 0.01 -0.01 0.05 | 0.00 0.01 | 2.78 2.78"]}, "curves_in_HSE06": {"columns": "x | Q in u½Å | the cell's energy in eV above its own minimum, of C_O(+4) | of C_O(+3). Brackets mark a point that the curve leaves out, as one charge's electrons are changing their state there or before it, and a dash one that wasn't obtained.", "points": ["-1.59 | -4.18 | 2.578 | –", "-1.14 | -2.99 | 1.382 | (3.261)", "-0.73 | -1.92 | 0.588 | 2.227", "-0.34 | -0.90 | 0.135 | 1.455", "0.00 | 0.00 | 0.000 | 0.891", "0.25 | 0.66 | 0.073 | 0.538", "0.50 | 1.31 | 0.297 | 0.253", "0.75 | 1.97 | 0.672 | 0.066", "1.00 | 2.63 | 1.197 | 0.000", "1.37 | 3.59 | 2.230 | 0.152", "1.73 | 4.53 | 3.512 | 0.607", "2.10 | 5.50 | 5.038 | 1.404", "2.48 | 6.52 | (6.660) | 2.602"]}, "host_crystal": {"primitive_cell_Å": ["5.1136 0.0000 -0.0068", "0.0000 5.1816 0.0000", "-0.8647 0.0000 5.2237"], "supercell_matrix": [[-1, 2, -1], [1, 2, 1], [2, -1, -1]], "nearest_image_Å": 12.4, "means_over_directions_in_r²SCAN": {"optical_permittivity": 4.55, "static_permittivity": 17.6, "mean_longitudinal_optical_phonon_meV": 83}, "masses_of_one_band_and_valley_in_HSE06": {"electron": {"density_of_states": 1.6, "harmonic_mean": 1.3}, "hole": {"density_of_states": 3.1, "harmonic_mean": 2.7}}}, "notes_on_the_results": {"notes_with_values_in_HSE06_unless_they_name_another_method": ["In C_O(+4), C has left its site.", "This C_O(+3) lies 0.34 eV above the lowest that was found at that charge, and so is metastable. The level between the two charges' lowest states is at 2.61 eV from the valence band's edge.", "In C_O(+3), C has left its site.", "In HSE06 and r²SCAN the carrier moves to other atoms on the way to the conduction band, and the curves follow it. Its first orbital might give a lower barrier."]}, "run_times": ["HSE06 relaxation and search for lower electronic states in our DFT code, 4 runs (144 atoms): 29 to 41 s each on one H100.", "HSE06 in our DFT code: both charges' relaxations, the points of both curves, and the searches for lower electronic states (144 atoms): 230 s on one H100.", "HSE06 relaxation of the perfect supercell, and band edges in the primitive cell, in our DFT code (144 atoms): 19 s on one H200.", "HSE06 electron–phonon couplings with the band edges in our DFT code (144 atoms): 158 s on one H100.", "DD-r²SCAN in our DFT code: both charges' relaxations, the points of both curves, and the searches for lower electronic states (144 atoms): 286 s on one H100.", "DD-r²SCAN relaxation of the perfect supercell, and band edges in the primitive cell, in our DFT code (144 atoms): 17 s on one H200.", "HISS in our DFT code: both charges' relaxations, the points of both curves, and the searches for lower electronic states (144 atoms): 319 s on one H100.", "HISS relaxation of the perfect supercell, and band edges in the primitive cell, in our DFT code (144 atoms): 49 s on one H200.", "r²SCAN in our DFT code: both charges' relaxations, the points of both curves, and the searches for lower electronic states (144 atoms): 1,920 s on 32 vCPUs (AMD EPYC).", "r²SCAN relaxation of the perfect supercell, and band edges in the primitive cell, in our DFT code (144 atoms): 20 s on 32 vCPUs (AMD EPYC)."]}